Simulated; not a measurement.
{"fragment": "NO", "formula": "NO", "covered_by": "hfac*, 2 in the cell, or 1.3 a nm²", "abbreviations": {"hfac": "hexafluoroacetylacetonate, C5HO2F6"}, "face": "Ru(0001)", "about": "Part of a network of reactions for the thermal atomic layer deposition of Ru on itself. The slab was cut from the crystal at rev-vdW-DF2's lattice (a = 2.711, c = 4.276 Å), and is 6.4 Å thick, with its lowest 50% of atoms held. In rev-vdW-DF2's tests of this slab with Cl, CO and an adatom, a finer k-mesh than the energies' moved an energy of adsorption by up to 0.01 eV (0.5%), a wider cell (where the site was the same) by 0.01 eV (0.6%), and more held layers by 0.07 eV (3.3%), where the percentages are of those energies' mean size.", "method": "Plane-wave PAW DFT in our DFT code. rev-vdW-DF2 made the structures and vibrations, from starts that learned potentials proposed, and r²SCAN+rVV10, optB88-vdW and RPBE are single points on those structures. optB88-vdW is close kin to rev-vdW-DF2, so their agreement shows little. RPBE has no dispersion, so it binds large fragments too weakly, to the slab and to each other. A star marks what is adsorbed. Energies are electronic, with no zero-point energy unless they say so. PET-MAD ran with D3 dispersion. The slab is Ru100, with its lowest 50 atoms held, in a cell of 1.59 nm² by 25 Å, with a dipole correction. Its k-mesh is 2×2 shifted for structures and 3×3 shifted for energies, which are extrapolated from a Gaussian smearing of 0.2 eV. Each energy had a search for lower electronic states. rev-vdW-DF2's also tested for a magnet, and the other methods have spin only where it found one. In a bond or a structure the slab's atoms are marked (s) and the layer's (l), and z is from the slab's highest atom under the layer alone. Atoms count as bonded within 1.22 times the sum of their covalent radii plus 0.1 Å, and hollows of different stacking aren't told apart. Wavenumbers are with the slab held still, so by the reduced mass the stretch of a bond to one of its atoms is too low, by up to about half where that atom is much the lighter. The layer is held still too, so the stretch of a heavy atom's bond to one of its light atoms can be several times too low. The layer's copies are spectators, and whatever the equation names is added to them. Every structure has that same count, which stay whole on the slab but are arranged anew, and its energy is taken against the layer alone, as its own search arranged it, which needn't be the lowest way. What is added can squeeze the spectators into the rest of a small cell, which can cost more than on a wide face at this coverage. Only a metal atom that is added, bare or in a complex, may bond to spectators, and not if one of its ligands is their like. Any other bond to one counts as another species, and so as another step. Whether such a layer would form, or last at a process's temperature, isn't tested here.", "the_layer_alone_in_rev-vdW-DF2": {"copies_by_their_bonds": {"C to 1 Ru (×2); C to 2 Ru; O to 2 Ru (×2)": 2}}, "known_errors": ["Against 9 binding energies of H, O and small molecules on Ru, Rh and Ir, derived from measurements, the mean absolute error was 0.33 eV (29% of the mean size) in rev-vdW-DF2, 0.49 (43%) in r²SCAN+rVV10, 0.33 (29%) in optB88-vdW and 0.29 (25%) in RPBE. In rev-vdW-DF2, all of them were too strong. RPBE's error is mostly that of NH₃ and two alkanes, which it binds too weakly or not at all. In rev-vdW-DF2, 7 differences between them of over 0.2 eV (0.61 on average) were 25% off, and 100% had the right sign. So rev-vdW-DF2 missed our pass mark (0.2 eV and 25%, with differences under 50% off and 85% right in sign). Trends between faces are barely tested. No measured case had a halogen, a precursor or a large ligand, or was on Mo or a compound.", "That check is of clean faces. Among spectators only two values were checked, water's binding among O on Ru and CO's barrier to burning among O on Rh (with 0.44 of a layer, against the measured 0.5), and the mean absolute error was 0.18 eV (20% of the mean size) in rev-vdW-DF2, 0.33 (37%) in r²SCAN+rVV10, 0.18 (21%) in optB88-vdW and 0.27 (30%) in RPBE. These are too few for a pass.", "A lower arrangement may exist. A fragment that is no step's reactant has seldom had such a start.", "Of 161 random states and tops on covered faces, a search twice as long from another seed found one lower by over 0.1 eV for 29 (18%), by 1.12 eV at most, and only a higher one for 25. It found one for 1 of the 2 that had none.", "In 14 random cases with no spin in the narrower cells, VASP's r²SCAN+rVV10 gave the saddles' heights over their two ends within 0.008 eV of this program's on average (1.0% of their mean size), and 0.04 eV at worst."], "search": "The learned potential PET-MAD relaxed 73 starts, and then 32 changes to the lowest. Another learned potential relaxed the lowest again. DFT relaxed 4 of the proposed structures.", "reaction": "NO(g) → NO*", "its_energy_eV": {"covered": {"rev-vdW-DF2": -2.92, "r²SCAN+rVV10": -2.94, "optB88-vdW": -2.86, "RPBE": -2.21, "range": "0.73 eV, 27% of their mean size (0.08 eV without RPBE)", "signs": "agree"}, "clean": {"rev-vdW-DF2": -2.86, "r²SCAN+rVV10": -2.9, "optB88-vdW": -2.79, "RPBE": -2.18}}, "rise_from_the_clean_face_eV": {"rev-vdW-DF2": -0.05, "r²SCAN+rVV10": -0.05, "optB88-vdW": -0.06, "RPBE": -0.03, "range": "0.03 eV, of values near zero (0.01 eV without RPBE)", "signs": "too near zero to tell"}, "in_rev-vdW-DF2": {"bonded": "N to 3 Ru", "bonded_on_the_clean_face": "N to 3 Ru", "bonds_to_the_slab_Å": {"N1–Ru(s)": [2.03, 2.04, 2.04]}, "own_bonds_Å": {"N1–O2": 1.23}, "bader_charge_e": -0.65, "bader_charges_e": {"N1": -0.25, "O2": -0.41}, "work_function_eV": {"the_layer_alone": 5.59, "with_it": 5.74}, "wavenumbers_cm-1": "141 145 337 391 400 1398", "to_the_nearest_spectators_Å": ["O2–F(l) 3.65", "O2–F(l) 4.90"], "structure_Å": "N1 0.00 0.00 1.21; O2 -0.02 -0.01 2.44; Ru(s) -1.41 -0.80 -0.03; Ru(s) 0.01 1.61 -0.02; Ru(s) 1.41 -0.81 -0.02; F(l) -3.65 0.14 2.74; F(l) 3.18 -3.72 2.56"}, "notes": ["Some of the clean face's values are from a cell of another width."], "run_times": ["a search for a fragment's layers with the learned potential PET-MAD (212 atoms): 6,185 s on 16 vCPUs (AMD EPYC).", "anneals by molecular dynamics, and relaxations with a learned potential, and not DFT (128 atoms): 89 s on one shared H100.", "relaxations with a learned potential, and not DFT, 2 runs (128 to 130 atoms): 2 s each on one shared H100.", "rev-vdW-DF2 relaxation of a slab in our DFT code, 8 runs (128 to 130 atoms): 179 to 399 s each on 16 vCPUs (AMD EPYC, Intel Xeon).", "a run of our DFT code that needed more memory (128 atoms): 363 s on 16 vCPUs (AMD EPYC).", "rev-vdW-DF2 single point on a slab in our DFT code, with a search for lower electronic states (128 atoms): 447 s on 32 vCPUs (AMD EPYC).", "a search for a fragment's poses with the learned potential PET-MAD (102 atoms): 141 s on 16 vCPUs (Intel Xeon).", "a search for a fragment's poses among spectators with the learned potential PET-MAD (130 atoms): 383 s on 16 vCPUs (AMD EPYC).", "rev-vdW-DF2 single point on a slab in our DFT code, with a search for lower electronic states, 3 runs (128 to 130 atoms): 69 to 898 s each on 16 vCPUs (AMD EPYC).", "r²SCAN+rVV10 single point on a slab in our DFT code, with a search for lower electronic states, 2 runs (128 to 130 atoms): 469 to 574 s each on 16 vCPUs (AMD EPYC, Intel Xeon).", "optB88-vdW single point on a slab in our DFT code, with a search for lower electronic states, 2 runs (128 to 130 atoms): 141 to 193 s each on 16 vCPUs (AMD EPYC, Intel Xeon).", "RPBE single point on a slab in our DFT code, with a search for lower electronic states, 2 runs (128 to 130 atoms): 119 to 138 s each on 16 vCPUs (AMD EPYC).", "rev-vdW-DF2 force constants of an adsorbate by finite differences in our DFT code (130 atoms): 991 s on 16 vCPUs (Intel Xeon)."]}